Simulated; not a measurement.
{"formula": "InAlP2", "space_group": "P-4m2", "property": "a dopant's or impurity's charge states, levels and formation energy", "of": {"defect": "Ga on Al's site"}, "series": ["Guests on Al's site in InAlP2 (P-4m2)", "Ga on Al's site in different crystals"], "results": {"r²SCAN": {"method": {"name": "r²SCAN supercell at one k-point, searched from several starting structures in PBEsol, corrected for its size, and set against HSE06's band edges, with the energies of the states that are stable or nearly so from a larger supercell of 96 atoms", "program": "VASP 6.6.1 for the supercells and the alignment of the band edges, and our DFT code for the host's permittivities, gap in HSE06 and competing phases, with our own scripts for the search, the relaxations and the size correction", "known_error": "As it's run here, against 16 measured levels of s and p elements on a site (12 in Si or Ge), this method was 0.09 eV off on average, or 7% of the gap (34% at worst), where guessing mid-gap is 31% off. That passed our mark. It gave no value for 2 more. The tests of the method as it's run here weren't blind: the calculation, and our rules for which values count, were refined after results on those cases had been seen, though nothing was fitted to them. Formation energies were checked only for 8 interstitial 3d metals in Si, and were 0.43 eV (16%) from measured ones on average, and mostly too low.", "formation_energies": "They are VASP's, all lowered by 0.01 eV, which is our DFT code's difference from it on single points at a charge of 0, each with its own elements. That is because VASP's PAW files here are lighter."}, "values": {"host_band_gap_in_HSE06_eV": 2.27, "stable_charges": [0], "transition_levels": [], "formation_energy_with_fermi_level_at_valence_band_top_eV": {"0": 0.06}, "formation_energy_with_fermi_level_in_mid_gap_eV": 0.06, "growth_for_these_energies": {"favours_the_defect": "most", "chemical_potentials_from_elements_at_0_K_eV": {"Ga": -0.29, "Al": -0.74}, "in_equilibrium_with": ["the phases into which the crystal would decompose, in its place", "solid GaP from the Materials Project", "solid AlP from the Materials Project"]}}, "bader_charges": {"method": "Bader's partition of r²SCAN's density in our DFT code, on VASP's structures and spins, in units of e. They are usually much smaller than formal charges.", "by_the_cell's_charge": {"0": {"guest": 0.94, "atom_that_it_replaces": 2.2, "nearest_neighbours": [{"element": "P", "count": 4, "mean_charge": -1.27, "in_the_perfect_crystal": -1.59}]}}}, "second_code": {"method": "Our DFT code repeated the stable states in r²SCAN as single points on VASP's structures and spins, with its own PAW files and its own energies of the elements. It then searched each for a lower electronic state, with the spin free and the atoms held. The structures, the band edges, any change in a larger supercell and any hydrogen-like estimate are taken from the first calculation, so those aren't checked.", "formation_energy_from_the_elements_in_mid_gap": {"VASP_eV": 0.51, "dft_eV": 0.5, "difference_as_percent": -1.2}, "search_by_charge": {"0": "It found no state more than 0.05 eV lower."}}}, "HSE06": {"method": {"name": "HSE06 supercell at one k-point, with the atoms relaxed from where r²SCAN left them after a search in PBEsol, and corrected for its size, with r²SCAN's changes of energy in a larger supercell of 96 atoms", "program": "Our DFT code, after the semilocal runs in VASP 6.6.1, with our own scripts for the search, the relaxations and the size correction", "known_error": "As it's run here, against 18 measured levels of s and p elements on a site (13 in Si or Ge), this method was 0.08 eV off on average, or 9% of the gap (36% at worst), and mostly too high, where guessing mid-gap is 32% off. That passed our mark. The tests of the method as it's run here weren't blind: the calculation, and our rules for which values count, were refined after results on those cases had been seen, though nothing was fitted to them."}, "values": {"host_band_gap_eV": 2.27, "stable_charges": [0], "transition_levels": []}}, "DD-RSH-CAM": {"method": {"name": "DD-RSH-CAM supercell at one k-point, with the atoms relaxed from where r²SCAN left them after a search in PBEsol, and corrected for its size, with r²SCAN's changes of energy in a larger supercell of 96 atoms", "program": "Our DFT code, after the semilocal runs in VASP 6.6.1, with our own scripts for the search, the relaxations and the size correction", "known_error": "As it's run here, against 16 measured levels of s and p elements on a site (13 in Si or Ge), this method was 0.10 eV off on average, or 10% of the gap (42% at worst), and mostly too high, where guessing mid-gap is 31% off. That passed our mark. It gave no value for 2 more. The tests of the method as it's run here weren't blind: the calculation, and our rules for which values count, were refined after results on those cases had been seen, though nothing was fitted to them."}, "values": {"host_band_gap_eV": 2.38, "stable_charges": [0], "transition_levels": []}}}, "agreement": "The functionals r²SCAN, HSE06 and DD-RSH-CAM agree that this defect stays neutral, with no donor or acceptor level. These results aren't independent: the hybrids start from r²SCAN's structures and spins, or from each other's, and try no other charge, and r²SCAN takes HSE06's band edges.", "formation_energy_from_the_elements_in_mid_gap": {"about": "The guest comes from its element at 0 K, and any atom that it replaces returns to its own, so no compound limits their chemical potentials. The Fermi level is in the middle of HSE06's gap, and each method has its own lowest charge there. The elements have r²SCAN's structures and magnetic orders in each method, but for weak moments and moves worth under 0.05 eV, and any change that r²SCAN found in a larger supercell is added in each. Unless it's noted otherwise, the r²SCAN and rev-vdW-DF2 values are VASP's, shifted by our DFT code's difference from it on single points in r²SCAN. The HSE06 value comes from the same code and supercells as its levels, with no dispersion forces. The rev-vdW-DF2 value comes from single points in VASP on r²SCAN's structures and spins, at each charge within 0.5 eV of the lowest in r²SCAN. HSE06's and rev-vdW-DF2's formation energies haven't been checked against measurements.", "r²SCAN": {"program": "VASP, shifted towards our DFT code", "charge": 0, "energy_eV": 0.5}, "HSE06": {"program": "our DFT code", "charge": 0, "energy_eV": 0.48, "by_charge_with_fermi_level_at_valence_band_top_eV": {"0": 0.48}}, "rev-vdW-DF2": {"program": "VASP, shifted towards our DFT code", "charge": 0, "energy_eV": 0.54}, "agreement": {"on_the_sign": "they agree", "spread_eV": 0.06, "spread_as_percent_of_the_mean_size": 12}}, "explaining_quantities": {"about": "These are for the first supercell, and the charges that came out stable, except those whose energy is only an estimate. Each functional relaxes from the last one's structure, and stops once it's predicted to gain under 8 meV more (16 in r²SCAN, after its first step), so distances may be a few hundredths of an Å off its own minimum, or still the last one's. One k-point can split bonds that should be equal, by as much as 6% for a soft centre in a narrow gap, and so a splitting of that size doesn't show a real distortion. A guest's move off its site may be false too. Orbitals are Kohn–Sham ones at the supercell's one k-point, which misses the band edges, and count from that functional's own valence-band top with no correction for the cell's charge, so they aren't transition levels. The nearest atoms needn't all be bonded.", "host_band_edges_on_r²SCAN's_structure_with_the_mean_potentials_aligned": {"r²SCAN": {"valence_band_top_eV": 0.0, "conduction_band_bottom_eV": 1.92}, "HSE06": {"valence_band_top_eV": -0.27, "conduction_band_bottom_eV": 2.0}}, "host_static_permittivity_in_r²SCAN_principal_values": [10.9, 10.9, 11.0], "r²SCAN": {"moments_and_shares": "within VASP's atomic spheres", "nearest_atoms_of_the_replaced_atom_Å": {"P": [2.39, 2.39, 2.39, 2.39]}, "by_charge": {"0": {"no_atom_moved_in_this_functional": true, "nearest_atoms_Å": {"P": [2.4, 2.4, 2.4, 2.4]}, "guest_off_its_site_Å": 0.0, "largest_move_of_a_host_atom_Å": 0.01, "the_cell's_moment_μB": 0, "highest_filled_orbital": {"eV": -0.37, "percent_on_the_guest": 1}, "lowest_empty_orbital": {"eV": 2.16, "percent_on_the_guest": 4}}}}, "HSE06": {"moments_and_shares": "Hirshfeld's and Voronoi's, in our DFT code", "nearest_atoms_of_the_replaced_atom_Å": {"P": [2.39, 2.39, 2.39, 2.39]}, "by_charge": {"0": {"no_atom_moved_in_this_functional": true, "nearest_atoms_Å": {"P": [2.4, 2.4, 2.4, 2.4]}, "guest_off_its_site_Å": 0.0, "largest_move_of_a_host_atom_Å": 0.01, "the_cell's_moment_μB": 0, "highest_filled_orbital": {"eV": -0.4, "percent_on_the_guest": 1}, "lowest_empty_orbital": {"eV": 2.55, "percent_on_the_guest": 2}}}}, "DD-RSH-CAM": {"moments_and_shares": "Hirshfeld's and Voronoi's, in our DFT code", "nearest_atoms_of_the_replaced_atom_Å": {"P": [2.39, 2.39, 2.39, 2.39]}, "by_charge": {"0": {"no_atom_moved_in_this_functional": true, "nearest_atoms_Å": {"P": [2.39, 2.4, 2.4, 2.4]}, "guest_off_its_site_Å": 0.0, "largest_move_of_a_host_atom_Å": 0.01, "the_cell's_moment_μB": 0, "highest_filled_orbital": {"eV": -0.4, "percent_on_the_guest": 1}, "lowest_empty_orbital": {"eV": 2.67, "percent_on_the_guest": 2}}}}}, "structure": {"host": {"relaxed_in": "r²SCAN", "relaxed_by": "our DFT code", "cell": {"a": 4.016, "c": 5.694}, "sites": [["In", "1a", 0, 0, 0], ["Al", "1c", 0.5, 0.5, 0.5], ["P", "2g", 0, 0.5, 0.2724]], "starting_structure": "a calculated one, made by putting other elements into a structure from the Materials Project or the Crystallography Open Database and relaxing it with the learned potential PET-OMat"}, "defect_in_r²SCAN": {"supercell_vectors_Å": [[-4.016, -8.033, -5.694], [4.016, -8.033, 5.694], [-8.033, 4.016, 5.694]], "the_16_nearest_atoms_from_the_guest_by_charge_Å": {"0": [["P", 0.0, -2.01, 1.3], ["P", -2.01, 0.0, -1.3], ["P", 0.0, 2.01, 1.3], ["P", 2.02, 0.0, -1.3], ["Al", 0.0, -4.01, 0.0], ["Al", -4.01, 0.0, 0.0], ["Al", 0.0, 4.02, 0.0], ["Al", 4.02, 0.0, 0.01], ["In", -2.01, -2.01, -2.85], ["In", 2.01, -2.01, -2.85], ["In", -2.01, -2.0, 2.85], ["In", 2.01, 2.01, -2.84], ["In", -2.01, 2.01, 2.85], ["In", 2.01, -2.0, 2.85], ["In", -2.01, 2.02, -2.85], ["In", 2.01, 2.01, 2.85]]}}}, "notes": {"on all the methods": ["Charges from +2 to −2 were calculated, in a supercell of 48 atoms whose images lie 10.6 Å apart. There, at one mean-value k-point, away from Γ, VASP relaxed 21 defect structures with PBEsol, and then, with r²SCAN, the best at each charge that the defect held. A relaxation stops, often at its first step in the second functional, once it is predicted to gain under 4 meV more in the first or 8 meV in the second (16 after its first step), and that gain is counted. One that runs out of steps may have up to 50 meV left. The size correction (after Kumagai and Oba) uses a static permittivity of 10.9 to 11.0 by axis. Of the structures in PBEsol, 4 began from random distortions, at a charge of 0. Where PBEsol left other forms near the best there, the lowest few were relaxed in r²SCAN too. Last, one in PBEsol began from the best structure of a nearby charge. That stage found no clearly lower state that is counted.", "At a charge of 0, it has 4 P at 2.40 Å, where Al had 4 P at 2.39 Å.", "An electron that might trap itself beside it wasn't sought.", "Only the nearest neighbours are listed, so longer bonds may be left out.", "Every value leaves out spin–orbit coupling, which in r²SCAN narrows the host's gap by 0.05 eV (3%).", "The host was relaxed with its symmetry kept. On a coarser k-mesh that both codes took, VASP's gap with the supercell's PAW files differs from our DFT code's in HSE06 by +0.003 eV (+0.1%), and in DD-RSH-CAM by +0.011 eV (+0.5%).", "DD-RSH-CAM's share of exact exchange comes from the electronic permittivity in r²SCAN, and wasn't made self-consistent. Fitted to the screening in the random-phase approximation on r²SCAN's bands, its inverse range is 1.22 Å⁻¹.", "The search can still miss a lower structure. In 91 settled defects of a random sample, twelve further random starting structures at each charge that they held lowered the least energy at some Fermi level by over 0.1 eV in 11, in r²SCAN's first supercell. The median of those falls was 0.4 eV (17% of the gap), and the largest 1.9 eV. Counting unstable charges too, 27 of 424 states fell by over 0.1 eV. This record's values include no such further random structures.", "To scale any error here, 0.1 eV is 4.4% of this crystal's gap in HSE06. The tests and other runs of ours that the methods' notes cite mostly used earlier builds of the programs."], "on r²SCAN": ["Aligned by the mean electrostatic potential, HSE06's valence-band top lies 0.27 eV below r²SCAN's, and its conduction-band bottom 0.08 eV above r²SCAN's, whose gap is 1.92 eV with the supercell's settings. Unless it is said below, a deep level stays put while those edges move, so its depth changes by that edge's shift.", "With r²SCAN, VASP also relaxed the states that are stable or nearly so in a larger supercell, of 96 atoms whose images lie 13.9 Å apart, and corrected them likewise. That changed their energies by −0.01 eV at 0. The results include those changes, while the structures are the first cell's. Any other charge takes the change of the nearest one that was repeated. Counting from the valence-band top, the first cell alone gave no level in the gap.", "The defect is neutral at every Fermi level, with no level in the gap.", "These energies put the crystal 14 meV per atom above its competing phases of other formulas, which is within the functional's error, so it is taken as level with them, which narrows the chemical potentials' range or fixes them.", "With the Fermi level at the valence-band top, the formation energy is 1.51 eV at a charge of +2. By these runs that charge is never stable, and in a larger cell the defect may not keep it.", "The chemical potentials rest on energies at 0 K in r²SCAN, by our DFT code, of the elements, the host and any competing phases, each relaxed within its symmetry and searched for lower magnetic states in small cells. Those phases were picked from lists of known and predicted crystals by earlier calculations and learned potentials' estimates, so one may have been missed. Unmeasured cells that seem to be only the host with a little of the guest weren't counted.", "The formation energy depends only on the difference between the two chemical potentials, and other pairs may give the same."], "on HSE06": ["Our DFT code then relaxed the perfect cell and two of the defect's structures in HSE06, on the same lattice. The perfect cell's atoms hardly moved. The valence-band top and the gap of 2.27 eV are HSE06's by our DFT code for the crystal's own cell, whose atoms were relaxed likewise, but on a k-mesh and with its symmetry kept. That hardly changed the gap.", "At each structure's end our DFT code searched for a lower electronic state, with the net spin free. The atoms were held in that search, so it can miss a state that is lower only once they have moved. For the states that count it found none more than 0.03 eV lower.", "With r²SCAN, VASP also relaxed the states that are stable or nearly so in a larger supercell, of 96 atoms whose images lie 13.9 Å apart, and corrected them likewise. That changed their energies by −0.01 eV at 0. HSE06 wasn't run in that cell, and its energies at those charges are given the same changes. Any other charge takes the change of the nearest one that was repeated.", "The defect is neutral at every Fermi level, with no level found in the gap. No positive state was found to be stable in the gap. No negative state was found to be stable in the gap.", "Counting from the valence-band top, the study from r²SCAN's energies, in the same gap, has no level in the gap.", "The defect's own relaxation in HSE06 gained 0.02 eV at +2 and 0.00 eV at 0."], "on DD-RSH-CAM": ["Our DFT code then relaxed the perfect cell and two of the defect's structures in DD-RSH-CAM, on the same lattice. The perfect cell's atoms moved by up to 0.01 Å, which gained 0.00 eV, and the defect's structures were given the same moves beforehand. The valence-band top and the gap of 2.38 eV are DD-RSH-CAM's by our DFT code for the crystal's own cell, whose atoms were relaxed likewise, but on a k-mesh and with its symmetry kept. That hardly changed the gap. DD-RSH-CAM's share of exact exchange falls from 100% at short range to 12% at long range, which is the inverse of the crystal's electronic permittivity, and is half way between at 0.4 Å.", "At each structure's end our DFT code searched for a lower electronic state, with the net spin free. The atoms were held in that search, so it can miss a state that is lower only once they have moved. For the states that count it found none more than 0.03 eV lower.", "With r²SCAN, VASP also relaxed the states that are stable or nearly so in a larger supercell, of 96 atoms whose images lie 13.9 Å apart, and corrected them likewise. That changed their energies by −0.01 eV at 0. DD-RSH-CAM wasn't run in that cell, and its energies at those charges are given the same changes. Any other charge takes the change of the nearest one that was repeated.", "The defect is neutral at every Fermi level, with no level found in the gap. No positive state was found to be stable in the gap. No negative state was found to be stable in the gap.", "Counting from the valence-band top, the study from r²SCAN's energies, in HSE06's gap of 2.3 eV, has no level in the gap.", "The defect's own relaxation in DD-RSH-CAM gained 0.02 eV at +2 and 0.00 eV at 0."]}, "run_times": ["HSE06 single point, with a search for lower states, in our DFT code (48 atoms): 66 s on 8 vCPUs (AMD EPYC).", "HSE06 relaxation, with a search for lower states, in our DFT code, 3 runs (48 atoms): 31 to 131 s each on 8 vCPUs (AMD EPYC, Intel Xeon).", "HSE06 band edges of the host in our DFT code (4 atoms): 3 s on 16 vCPUs (AMD EPYC).", "HSE06 relaxation of the host's own cell in our DFT code (4 atoms): 10 s on 8 vCPUs (Intel Xeon).", "HSE06 band edges of the host in our DFT code (4 atoms): 5 s on 8 vCPUs (AMD EPYC).", "DD-RSH-CAM single point, with a search for lower states, in our DFT code (48 atoms): 85 s on 8 vCPUs (AMD EPYC).", "DD-RSH-CAM relaxation, with a search for lower states, in our DFT code, 3 runs (48 atoms): 56 to 178 s each on 8 vCPUs (AMD EPYC, Intel Xeon).", "DD-RSH-CAM band edges of the host in our DFT code (4 atoms): 5 s on 16 vCPUs (AMD EPYC).", "DD-RSH-CAM relaxation of the host's own cell in our DFT code (4 atoms): 28 s on 8 vCPUs (Intel Xeon).", "DD-RSH-CAM band edges of the host in our DFT code (4 atoms): 12 s on 8 vCPUs (Intel Xeon).", "HSE06 single point of a reference in our DFT code, 2 runs (1 to 4 atoms): 11 to 23 s each on 8 vCPUs (AMD EPYC).", "r²SCAN single point, with a search for lower states, in our DFT code, 2 runs (48 atoms): 26 to 45 s each on 8 vCPUs (AMD EPYC, Intel Xeon).", "r²SCAN single point of a reference in our DFT code, 2 runs (1 to 4 atoms): 6 to 7 s each on 8 vCPUs (AMD EPYC, Intel Xeon)."]}